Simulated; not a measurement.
{"formula": "HfVP", "space_group": "Pnma", "property": "plasma frequency and Fermi velocity", "method": {"name": "r²SCAN", "program": "The DFT code and BoltzTraP2 26.3.1", "known_error": "In our tests on 28 metals, its plasma frequencies missed the measured ones by 13% in the median and were mostly too high, most of all in the magnets Fe and FeSn, at 1.7 and 2.6 times the measured."}, "notes": ["BoltzTraP2 interpolated the bands from 9801 irreducible k-points. The sums over the Fermi surface are at 300 K, without spin–orbit coupling. The plasma frequency is Drude's, unscreened. All electrons are taken to have one mean free path λ, which isn't calculated. Correlations that make electrons heavier are left out."], "values": {"plasma_frequency_eV": 2.8, "rms_fermi_velocity_1e5_m_per_s": 3.32, "resistivity_times_mean_free_path_1e-16_ohm_m2": 22.2, "lowest_plasma_frequency_eV": 2.57, "highest_plasma_frequency_eV": 2.92, "resistivity_times_mean_free_path_along_best_axis_1e-16_ohm_m2": 20.0, "resistivity_times_mean_free_path_along_worst_axis_1e-16_ohm_m2": 26.8}, "structure": {"cell": {"a": 6.556, "b": 3.468, "c": 7.838}, "sites": [["Hf", "4c", 0.0411, 0.25, 0.1684], ["V", "4c", 0.13, 0.25, 0.5577], ["P", "4c", 0.2601, 0.25, 0.8619]], "relaxed_in": "r²SCAN", "starting_structure": "a calculated one from the Materials Project"}, "ground_state": {"method": "r²SCAN", "program": "dft", "energy_above_hull_meV_per_atom": 0, "magnetic_order": "none"}, "notes_on_the_results": {"notes": ["The plasma frequency is 2.92 eV along c, 2.91 along a and 2.57 along b, with a root mean square of 2.80.", "The resistivity times λ is 20.0 × 10⁻¹⁶ Ω m² along a, 20.9 along c and 26.8 along b, with a harmonic mean of 22.2."]}, "run_times": {"this_property": ["r²SCAN single point with band energies, 19 runs (12 atoms, 270 k-points): from 10 s (bands at 84 k-points) to 49 s (bands at 1,400 k-points) on 16 vCPUs, summing to 9.2 min.", "BoltzTraP2, band interpolation and Boltzmann transport, 4 runs (12 atoms, 7 bands): from 2 s (84 irreducible k-points) to 9 s (1,330 irreducible k-points) on 4 vCPUs (Intel Xeon), summing to 17 s.", "BoltzTraP2, band interpolation and Boltzmann transport, 2 runs (12 atoms, 7 bands): 55 s (3,591 irreducible k-points) and 6.7 min (9,801 irreducible k-points) on 32 vCPUs (AMD EPYC).", "Together these used 6.5 vCPU-hours."]}}